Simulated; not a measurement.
{"formula": "EuMgNiH4", "space_group": "P2_13", "property": "Bader charges", "method": {"name": "r²SCAN, with Bader's analysis of the density", "program": "our DFT code", "known_error": "In our tests on over 100 crystals, our DFT code's and VASP's mean charges of an element differed by 0.01 e in the median, and by about 0.3 e at most, in perchlorates, where our DFT code's match a calculation with all the electrons."}, "notes": ["Sites are numbered by element in the order of the structure's list, and are given only where an element's atoms differ by 0.05 e or more.", "A Bader charge is not an oxidation state: in a salt it's usually smaller, and in an alloy it also counts how the atoms share the space.", "Our own script averages the atoms' charges, and gives any maximum of the density on a bond between two like atoms of a non-metal or metalloid to those atoms.", "The remaining notes are on the crystal's structure and ground state.", "r²SCAN can make the volume of a compound of divalent Eu 5% too small.", "r²SCAN puts europium's filled 4f states too high, so the real gap may be much wider than r²SCAN's.", "r²SCAN can choose the wrong magnetic order, or give one to a crystal that really has none."], "values": {"mean_charges_e": {"Eu": 1.42, "Mg": 1.61, "Ni": -0.53, "H": -0.63}, "charges_of_unlike_sites_e": {"H1": -0.56, "H2": -0.65}, "mean_basin_volumes_Å3": {"Eu": 20.3, "Mg": 6.0, "Ni": 17.0, "H": 8.7}}, "structure": {"cell": {"a": 6.781}, "sites": [["Eu", "4a", 0.3454, 0.3454, 0.3454], ["Mg", "4a", 0.6535, 0.6535, 0.6535], ["Ni", "4a", 0.0577, 0.0577, 0.0577], ["H", "4a", 0.9224, 0.9224, 0.9224], ["H", "12b", 0.0475, 0.5751, 0.2346]], "relaxed_in": "r²SCAN", "starting_structure": "a measured one from the Crystallography Open Database"}, "ground_state": {"method": "r²SCAN", "program": "our DFT code", "energy_above_hull_meV_per_atom": 0, "magnetic_order": "ferromagnetic"}, "run_times": {"this_property": ["Our DFT code, r²SCAN single point with Bader charges (28 atoms, 128 k-points, spin-polarised): 34 s on 16 vCPUs (AMD EPYC)."]}}